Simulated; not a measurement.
{"formula": "TbFe(CN)6·4H2O", "space_group": "Cmcm", "property": "Bader charges", "method": {"name": "r²SCAN+rVV10, with Bader's analysis of the density", "program": "our DFT code", "known_error": "In our tests on ten compounds of lanthanides with 4f in the core, our DFT code's charge on the lanthanide was 0.03 to 0.08 e higher than VASP's, and no other element's differed by more."}, "notes": ["Sites are numbered by element in the order of the structure's list, and are given only where an element's atoms differ by 0.05 e or more.", "A Bader charge is not an oxidation state: in a salt it's usually smaller, and in an alloy it also counts how the atoms share the space.", "Our own script averages the atoms' charges, and gives any maximum of the density on a bond between two like atoms of a non-metal or metalloid to those atoms.", "The remaining notes are on the crystal's structure and ground state.", "Tb is calculated as trivalent, with its 4f electrons held in the core, so their moment and levels are left out. Its PAW file is pslibrary's, regenerated with an added f projector that was set by agreement with VASP.", "Tb's filled 4f level can really lie above the anions' bands, and narrow the gap greatly.", "Without a U, the gap in r²SCAN+rVV10 of a compound with moments on an open d shell can be several times too narrow.", "r²SCAN+rVV10 can choose the wrong magnetic order, or give one to a crystal that really has none."], "caution": "The crystal's structure or ground state is in some doubt; see the notes after the results.", "structure": {"cell": {"a": 7.35, "b": 12.605, "c": 13.34}, "sites": [["Tb", "4c", 0, 0.3208, 0.25], ["Fe", "4a", 0, 0, 0], ["C", "8f", 0, 0.1387, 0.0544], ["C", "16h", 0.186, 0.0461, 0.589], ["O", "8f", 0, 0.3466, 0.6028], ["O", "8g", 0.2466, 0.7094, 0.25], ["N", "8f", 0, 0.2233, 0.0893], ["N", "16h", 0.1988, 0.4244, 0.1415], ["H", "8f", 0, 0.3158, 0.5358], ["H", "8f", 0, 0.4228, 0.5943], ["H", "16h", 0.1731, 0.3079, 0.691]], "relaxed_in": "r²SCAN+rVV10", "starting_structure": "a calculated one from the Open Quantum Materials Database"}, "values": {"mean_charges_e": {"Tb": 2.32, "Fe": 1.22, "C": 0.88, "O": -1.25, "N": -1.48, "H": 0.63}, "charges_of_unlike_sites_e": {"O1": -1.21, "O2": -1.28}, "mean_basin_volumes_Å3": {"Tb": 13.6, "Fe": 7.7, "C": 10.8, "O": 19.1, "N": 19.9, "H": 2.1}}, "ground_state": {"method": "r²SCAN+rVV10", "program": "our DFT code", "energy_above_hull_meV_per_atom": 261, "magnetic_order_without_4f_moments": "antiferromagnetic", "kind_of_order_is_decided_in_this_method": false}, "notes_on_the_results": {"notes": ["The basins leave out 3% of the cell, where the density is under 0.001 electrons per bohr³.", "The remaining notes are on the crystal's structure and ground state.", "The magnetic order is undecided, since the lowest states are too close to rank with confidence.", "The gap depends on the order: in r²SCAN+rVV10 and on the same k-points, another state, with a net moment of 1.0 μB per formula unit, has a gap that is 0.12 eV narrower."]}, "run_times": {"this_property": ["Our DFT code, r²SCAN+rVV10 single point with Bader charges (52 atoms, 75 k-points, spin-polarised): 2.3 min on 16 vCPUs (AMD EPYC)."]}}